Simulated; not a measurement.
{"formula": "ScPt2Sn", "space_group": "Fm-3m", "property": "plasma frequency and Fermi velocity", "method": {"name": "r²SCAN", "program": "The DFT code and BoltzTraP2 26.3.1", "known_error": "In our tests on 28 metals, its plasma frequencies missed the measured ones by 13% in the median and were mostly too high, most of all in the magnets Fe and FeSn, at 1.7 and 2.6 times the measured."}, "notes": ["BoltzTraP2 interpolated the bands from 256 irreducible k-points. The sums over the Fermi surface are at 300 K, without spin–orbit coupling. The plasma frequency is Drude's, unscreened. All electrons are taken to have one mean free path λ, which isn't calculated. Correlations that make electrons heavier are left out.", "The remaining notes are on the crystal's structure and ground state.", "A real form can lie above another if it is made at high pressure or temperature. DFT can also misrank two forms, as r²SCAN puts rutile above anatase, and hcp Co above bcc."], "caution": "The crystal's structure or ground state is in some doubt; see the notes after the results.", "values": {"plasma_frequency_eV": 6.03, "rms_fermi_velocity_1e5_m_per_s": 7.24, "resistivity_times_mean_free_path_1e-16_ohm_m2": 10.1}, "structure": {"cell": {"a": 6.569}, "sites": [["Sc", "4a", 0, 0, 0], ["Pt", "8c", 0.25, 0.25, 0.25], ["Sn", "4b", 0.5, 0.5, 0.5]], "relaxed_in": "r²SCAN", "starting_structure": "a measured one from the Crystallography Open Database"}, "ground_state": {"method": "r²SCAN", "program": "dft", "energy_above_hull_meV_per_atom": 97, "magnetic_order": "none"}, "notes_on_the_results": {"notes": ["The remaining notes are on the crystal's structure and ground state.", "Another structure of this formula, one built by analogy with a form of YPt₂Sn, in space group P6_3/mmc, lies 81 meV per atom below the crystal."]}, "run_times": {"this_property": ["r²SCAN single point with band energies, 5 runs (4 atoms, 9×9×9 k-mesh): from 7 s (bands at 45 k-points) to 12 s (bands at 320 k-points) on 4 vCPUs (AMD EPYC), summing to 44 s.", "BoltzTraP2, band interpolation and Boltzmann transport, 3 runs (4 atoms, 4 bands): from 9 s (104 irreducible k-points) to 12 s (256 irreducible k-points) on 4 vCPUs (AMD EPYC), summing to 31 s.", "Together these used 5.0 vCPU-minutes."]}}